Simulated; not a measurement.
{"formula": "CuMnO2", "space_group": "C2/m", "property": "infrared spectrum", "method": {"name": "r²SCAN+U (U = 1.7 eV on Mn), from the harmonic vibrations at Γ and the Born charges, with those charges from Berry phases, and with the electronic permittivity in HSE06", "program": "dft", "known_error": "In our tests of r²SCAN on 200 measured infrared and Raman lines of 41 crystals, half of the frequencies were within 1.6% and nine in ten within 7%, soft ones worst, but no intensity was compared with a measurement; none of those tests was on a magnet."}, "notes": ["In our tests HSE06's electronic permittivity was 5% below the measured one in MnO, and 7 to 25% below PBEsol+U's in four oxides.", "Only a few kinds of bond are examined in naming a mode's motion, so it may also stretch others.", "The magnetic order has less symmetry than the atoms, and the modes are averaged over its domains, so any splitting that it causes is left out.", "The lines are at their harmonic, transverse frequencies. Stability away from Γ wasn't calculated. Intensities are areas, averaged over directions and for a mole of the formula as it's written. A relative one has the largest as 100, and is null where symmetry forbids the line. Brackets give the direction of the field that is absorbed. Only the main shares of the kinetic energy are given.", "The remaining notes are on the crystal's structure and ground state.", "In our tests on oxides, the gap in r²SCAN with a U missed measured ones by 0.5 eV on average, and was about as often too wide as too narrow.", "r²SCAN+U can choose the wrong magnetic order, or give one to a crystal that really has none."], "caution": "The crystal's structure or ground state is in some doubt; see the notes after the results.", "structure": {"cell": {"a": 5.617, "b": 2.895, "c": 5.87, "beta": 103.99}, "sites": [["Cu", "2a", 0, 0, 0], ["Mn", "2d", 0, 0.5, 0.5], ["O", "4i", 0.0937, 0, 0.3197]], "relaxed_in": "r²SCAN+U (U = 1.7 eV on Mn)", "starting_structure": "a calculated one from the Materials Project"}, "values": {"infrared_active_lines": 6, "strongest_line_cm-1": 509, "its_intensity_km_per_mol": 1215, "total_intensity_km_per_mol": 2040, "highest_polar_longitudinal_frequency_cm-1": 737, "lines": [{"frequency_cm-1": 128, "symmetry": "Bu (⊥ b)", "relative_intensity": 0, "raman_active": false, "kinetic_energy": "Cu 55%, Mn 40%"}, {"frequency_cm-1": 144, "symmetry": "Au (∥ b)", "relative_intensity": 0, "raman_active": false, "kinetic_energy": "Cu 57%, Mn 34%"}, {"frequency_cm-1": 275, "symmetry": "Bu (⊥ b)", "relative_intensity": 21, "raman_active": false, "kinetic_energy": "O 44%, Mn 38%, Cu 18%", "motion": "stretches Mn–O"}, {"frequency_cm-1": 317, "symmetry": "Ag", "relative_intensity": null, "raman_active": true, "kinetic_energy": "O 100%", "motion": "stretches Mn–O"}, {"frequency_cm-1": 390, "symmetry": "Bg", "relative_intensity": null, "raman_active": true, "kinetic_energy": "O 100%", "motion": "stretches Mn–O"}, {"frequency_cm-1": 423, "symmetry": "Bu (⊥ b)", "relative_intensity": 15, "raman_active": false, "kinetic_energy": "Mn 38%, Cu 32%, O 31%"}, {"frequency_cm-1": 509, "symmetry": "Au (∥ b)", "relative_intensity": 100, "raman_active": false, "kinetic_energy": "O 70%, Mn 30%", "motion": "stretches Mn–O"}, {"frequency_cm-1": 672, "symmetry": "Ag", "relative_intensity": null, "raman_active": true, "kinetic_energy": "O 100%", "motion": "stretches Cu–O and Mn–O"}, {"frequency_cm-1": 681, "symmetry": "Bu (⊥ b)", "relative_intensity": 31, "raman_active": false, "kinetic_energy": "O 78%", "motion": "stretches Cu–O and Mn–O"}]}, "ground_state": {"method": "r²SCAN+U", "program": "dft", "energy_above_hull_meV_per_atom": 0, "magnetic_order": "antiferromagnetic"}, "notes_on_the_results": {"notes": ["By symmetry, the optical modes are 2Ag + Bg, seen in Raman spectra alone; and 2Au + 4Bu, seen in infrared spectra alone.", "The Born charges, as means over directions and each element's atoms, are 0.68 for Cu, 3.13 for Mn and −1.91 for O. A line's dipole needn't follow from the mean Born charges, since their principal values run from 0.44 to 1.12 for Cu, from 1.96 to 4.70 for Mn and from −2.60 to −1.53 for O.", "The remaining notes are on the crystal's structure and ground state.", "In its magnetic order, a distortion strains the crystal by up to 0.3%, which is averaged out in the structure that is given."]}, "run_times": {"this_property": ["r²SCAN+U finite-difference Γ-point phonons with their ground state (8 atoms, 240 k-points, spin-polarised): 15 min on 16 vCPUs (Intel Xeon).", "r²SCAN+U single point with Berry-phase polarisation, 13 runs (8 atoms, 588 k-points, spin-polarised): 51 s to 1.9 min each on 16 vCPUs (AMD EPYC), summing to 20 min.", "HSE06 single point (8 atoms, 84 k-points, spin-polarised): 1.9 min on 16 vCPUs (AMD EPYC).", "HSE06 DFPT permittivity and Born charges with their ground state (8 atoms, 84 k-points, spin-polarised): 17 min on 16 vCPUs (AMD EPYC).", "Together these used 14 vCPU-hours."]}}